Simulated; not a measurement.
{"formula": "AgCuVO4", "space_group": "I-4", "property": "electric field gradients and quadrupole couplings", "method": {"name": "r²SCAN+U (U = 3 eV on Cu and 1 eV on V)", "program": "dft", "known_error": "In our tests on 74 crystals, none a known magnet or with a U, 83 quadrupole couplings lay typically 10% from the measured ones, but small ones can be far off, and in four salts with nearly degenerate d orbitals Fe's Mössbauer splittings were mostly 1.6 to 3 times too large."}, "notes": ["The gradients are for atoms at rest. Vzz is the tensor's principal value of largest size. A coupling is the size of eQVzz/h, for the isotope's tabulated quadrupole moment Q (Stone, IAEA, INDC(NDS)-0833, 2021).", "The gradients are those of the magnetic state, whose order, uneven filling of the orbitals or slight distortion can give a site a gradient or an asymmetry that the structure's symmetry forbids. Where it makes a site's atoms differ, the largest is given. An NQR line leaves out the hyperfine field of that order, which would split it.", "The remaining notes are on the crystal's structure and ground state.", "In our tests on ten oxides and oxychlorides of divalent Cu, the gap in r²SCAN with a U missed measured ones by 0.4 eV on average, and was from 1.0 too narrow to 0.4 too wide.", "r²SCAN+U can choose the wrong magnetic order, or give one to a crystal that really has none.", "Where Cu is beyond divalent, the gap and the moments can be false: r²SCAN with a U gave both to LaCuO₃, whose films are paramagnetic metals (Wang et al., arXiv:2504.07369, 2025)."], "caution": "Some of these results are doubtful; see the notes after them.", "values": {"sites": {"Ag": {"Vzz_1e21_V_per_m2": 12.3, "asymmetry": 0.0}, "Cu": {"Vzz_1e21_V_per_m2": -14.5, "asymmetry": 0.0, "Vzz_axis": "along c", "isotope": "63Cu", "quadrupole_coupling_size_MHz": 77.3, "highest_NQR_line_MHz": 38.6}, "V": {"Vzz_1e21_V_per_m2": -1.54, "asymmetry": 0.0, "isotope": "51V", "quadrupole_coupling_size_MHz": 1.94, "highest_NQR_line_MHz": 0.415}, "O": {"Vzz_1e21_V_per_m2": -4.49, "asymmetry": 0.99, "isotope": "17O", "quadrupole_coupling_size_MHz": 2.78, "highest_NQR_line_MHz": 0.736}}}, "structure": {"cell": {"a": 5.582, "c": 6.273}, "sites": [["Ag", "2a", 0, 0, 0], ["Cu", "2b", 0, 0, 0.5], ["V", "2c", 0, 0.5, 0.25], ["O", "8g", 0.1479, 0.2945, 0.4069]], "relaxed_in": "r²SCAN+U (U = 3 eV on Cu and 1 eV on V)", "starting_structure": "a calculated one from the Alexandria database"}, "ground_state": {"method": "r²SCAN+U", "program": "dft", "energy_above_hull_meV_per_atom": 62, "magnetic_order": "antiferromagnetic"}, "notes_on_the_results": {"notes": ["By Löwdin's projections, Cu's d orbitals hold 9.25 electrons, and dxy + dx²−y² − (dxz + dyz)/2 − dz² is −0.64, with z along the axis of Vzz. These counts move charge from anions to cations, so they compare only between sites with like neighbours, and to about 0.03 electron. A positive imbalance makes Vzz more positive, but uneven p orbitals, which aren't counted, often outweigh it.", "Where the asymmetry is near 1, Vzz's sign and axis say little.", "The remaining notes are on the crystal's structure and ground state.", "Another structure of this formula, one from the Materials Project in space group Pnma, lies 53 meV per atom below the crystal.", "The electrons with a U may settle in several states, and this is the lowest that a search found in this cell."]}, "run_times": {"this_property": ["r²SCAN+U single point with electric field gradients (14 atoms, 192 k-points, spin-polarised): 26 s on 16 vCPUs (AMD EPYC).", "r²SCAN+U single point (14 atoms, 192 k-points, spin-polarised): 29 s on 16 vCPUs (AMD EPYC).", "Together these used 15 vCPU-minutes."]}}